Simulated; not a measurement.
{"material": "amorphous Ti₀.₉Zn₀.₁O₁.₃₈N₀.₃₅ on GaN", "family": "amorphous insulators on GaN and silicon carbide", "design": {"channel": "GaN", "host": "Ti", "guest": "Zn", "share": 0.1, "nitrogen": 0.2}, "what": "one periodic stack of amorphous Ti₀.₉Zn₀.₁O₁.₃₈N₀.₃₅ and GaN(0001), with two interfaces", "formula": "Ga120Ti38Zn4H18N136O65", "method": "Quenched from the melt with the learned potential PET-MAD, and partly relaxed in r²SCAN with the channel's inner planes held. The barriers use this stack's line-up, HSE06 edges for the channel, and dielectric-dependent PBE0 edges for the vibrating glass. The channel is two mirrored halves, whose backs are capped with hydrogen and face each other across a gap.", "check_against_measurements": {"summary": "Barriers for holes were compared with 18 photoemission values from three groups, mostly of simple oxides on GaN. A change of insulator within one group's values was 0.63 eV off, against 1.03 eV for predicting no change, but among the metal oxides alone it was hardly better than predicting no change. Barriers for electrons failed the same check (1.6 eV off, no better than no change), and oxynitrides, the interface's own dipole and the other properties are unchecked.", "properties": {"barrier for holes": {"bar": "missed, with an error in a change of 0.63 eV, where 0.5 was allowed and predicting no change gives 1.03", "least_change_taken_as_resolved": "0.65 eV"}}, "failed": {"barrier for electrons": "an error in a change of 1.63 eV, against a bar of 0.50 and 1.60 for predicting no change"}}, "known_limit": "Against 12 measured cases on GaN and SiC, ten of this method's conduction edges were within about 0.8 eV, as often high as low. MgO's was about 3 eV too low, and that of an oxide of Al and Ti 1.5 eV too high. So a change in the barrier for electrons between insulators was no better than predicting none.", "caveats": ["By our own rule, a cell is partly crystallised if its cations' strongest Bragg peak is over half a perfect crystal's. Glassy ones have 0.15 to 0.4 of it, and some lie between.", "The hybrid's gaps of these glasses can miss those of real films by about 2 eV either way. Silica's is 9.9 eV against a measured 8.9 (Afanas'ev and Stesmans, 2000), and MgO's barriers on GaN are 2.3 eV for holes and 0.1 for electrons, against a measured 1.2 and 2.8 (Supardan and colleagues, 2019)."], "against_photoemission": "This very pair wasn't compared. In the check's TiO₂ on GaN, the insulator's conduction edge over the channel's valence edge is 0.53 eV above one group's measured value, and the barrier for holes is 0.34 eV above one group's measured value. Nitrogen moves the valence edge, and this design may miss by another amount.", "quench_ps": 13.8, "partly_crystallised": false, "strongest_bragg_peak_of_the_cations": 0.353, "barriers_ev": {"electrons": 0.264, "holes": -0.004}, "r2scan_gap_at_one_k_point_ev": 2.031, "largest_force_left_ev_angstrom": 0.056, "structure_from_learned_potential": {"lattice_angstrom": [[9.567, 5.524, 0.0], [-9.567, 5.524, 0.0], [0.0, 0.0, 46.098]], "sites_fractional": [["Ga", 0.997, 0.5031, 0.6083], ["Ga", 0.1642, 0.8382, 0.6075], ["Ga", 0.9957, 0.0018, 0.6086], ["Ga", 0.161, 0.332, 0.6084], ["Ga", 0.3259, 0.6679, 0.609], ["Ga", 0.3277, 0.1679, 0.6088], ["Ga", 0.496, 0.5044, 0.6082], ["Ga", 0.6636, 0.8372, 0.6088], ["Ga", 0.4959, 0.005, 0.6088], ["Ga", 0.6649, 0.3365, 0.6082], ["Ga", 0.8327, 0.6709, 0.6067], ["Ga", 0.8291, 0.1672, 0.6086], ["N", 0.163, 0.6688, 0.5944], ["N", 0.3313, 0.0039, 0.5939], ["N", 0.1619, 0.1674, 0.5938], ["N", 0.3269, 0.5014, 0.595], ["N", 0.4946, 0.8353, 0.5957], ["N", 0.4966, 0.3368, 0.5958], ["N", 0.6642, 0.6706, 0.5947], ["N", 0.8285, 0.0009, 0.5944], ["N", 0.6638, 0.1689, 0.5946], ["N", 0.8312, 0.5025, 0.5941], ["N", 0.9983, 0.8376, 0.5937], ["N", 0.9954, 0.3352, 0.595], ["Ga", 0.1664, 0.6668, 0.5522], ["Ga", 0.3334, 0.0007, 0.5521], ["Ga", 0.166, 0.1665, 0.5522], ["Ga", 0.332, 0.5, 0.5525], ["Ga", 0.4992, 0.8338, 0.5528], ["Ga", 0.4993, 0.3335, 0.5527], ["Ga", 0.6665, 0.6675, 0.5522], ["Ga", 0.8329, 0.0001, 0.5523], ["Ga", 0.6665, 0.1668, 0.5524], ["Ga", 0.8333, 0.5, 0.552], ["Ga", 0.0002, 0.8344, 0.5519], ["Ga", 0.9994, 0.3334, 0.5525], ["N", 0.0, 0.5, 0.5384], ["N", 0.1667, 0.8333, 0.5384], ["N", 0.0, 0.0, 0.5384], ["N", 0.1667, 0.3333, 0.5384], ["N", 0.3333, 0.6667, 0.5384], ["N", 0.3333, 0.1667, 0.5384], ["N", 0.5, 0.5, 0.5384], ["N", 0.6667, 0.8333, 0.5384], ["N", 0.5, 0.0, 0.5384], ["N", 0.6667, 0.3333, 0.5384], ["N", 0.8333, 0.6667, 0.5384], ["N", 0.8333, 0.1667, 0.5384], ["Ga", 0.0, 0.5, 0.496], ["Ga", 0.1667, 0.8333, 0.496], ["Ga", 0.0, 0.0, 0.496], ["Ga", 0.1667, 0.3333, 0.496], ["Ga", 0.3333, 0.6667, 0.496], ["Ga", 0.3333, 0.1667, 0.496], ["Ga", 0.5, 0.5, 0.496], ["Ga", 0.6667, 0.8333, 0.496], ["Ga", 0.5, 0.0, 0.496], ["Ga", 0.6667, 0.3333, 0.496], ["Ga", 0.8333, 0.6667, 0.496], ["Ga", 0.8333, 0.1667, 0.496], ["N", 0.1667, 0.6667, 0.4821], ["N", 0.3333, 1.0, 0.4821], ["N", 0.1667, 0.1667, 0.4821], ["N", 0.3333, 0.5, 0.4821], ["N", 0.5, 0.8333, 0.4821], ["N", 0.5, 0.3333, 0.4821], ["N", 0.6667, 0.6667, 0.4821], ["N", 0.8333, 1.0, 0.4821], ["N", 0.6667, 0.1667, 0.4821], ["N", 0.8333, 0.5, 0.4821], ["N", 0.0, 0.8333, 0.4821], ["N", 1.0, 0.3333, 0.4821], ["Ga", 0.1667, 0.6667, 0.4396], ["Ga", 0.3333, 1.0, 0.4396], ["Ga", 0.1667, 0.1667, 0.4396], ["Ga", 0.3333, 0.5, 0.4396], ["Ga", 0.5, 0.8333, 0.4396], ["Ga", 0.5, 0.3333, 0.4396], ["Ga", 0.6667, 0.6667, 0.4396], ["Ga", 0.8333, 1.0, 0.4396], ["Ga", 0.6667, 0.1667, 0.4396], ["Ga", 0.8333, 0.5, 0.4396], ["Ga", 0.0, 0.8333, 0.4396], ["Ga", 1.0, 0.3333, 0.4396], ["N", 0.0, 0.5, 0.4257], ["N", 0.1667, 0.8333, 0.4257], ["N", 0.0, 0.0, 0.4257], ["N", 0.1667, 0.3333, 0.4257], ["N", 0.3333, 0.6667, 0.4257], ["N", 0.3333, 0.1667, 0.4257], ["N", 0.5, 0.5, 0.4257], ["N", 0.6667, 0.8333, 0.4257], ["N", 0.5, 0.0, 0.4257], ["N", 0.6667, 0.3333, 0.4257], ["N", 0.8333, 0.6667, 0.4257], ["N", 0.8333, 0.1667, 0.4257], ["Ga", 0.0, 0.5, 0.3833], ["Ga", 0.1667, 0.8333, 0.3833], ["Ga", 0.0, 0.0, 0.3833], ["Ga", 0.1667, 0.3333, 0.3833], ["Ga", 0.3333, 0.6667, 0.3833], ["Ga", 0.3333, 0.1667, 0.3833], ["Ga", 0.5, 0.5, 0.3833], ["Ga", 0.6667, 0.8333, 0.3833], ["Ga", 0.5, 0.0, 0.3833], ["Ga", 0.6667, 0.3333, 0.3833], ["Ga", 0.8333, 0.6667, 0.3833], ["Ga", 0.8333, 0.1667, 0.3833], ["N", 0.1667, 0.6667, 0.3694], ["N", 0.3333, 1.0, 0.3694], ["N", 0.1667, 0.1667, 0.3694], ["N", 0.3333, 0.5, 0.3694], ["N", 0.5, 0.8333, 0.3694], ["N", 0.5, 0.3333, 0.3694], ["N", 0.6667, 0.6667, 0.3694], ["N", 0.8333, 1.0, 0.3694], ["N", 0.6667, 0.1667, 0.3694], ["N", 0.8333, 0.5, 0.3694], ["N", 0.0, 0.8333, 0.3694], ["N", 1.0, 0.3333, 0.3694], ["H", 0.3333, 1.0, 0.3473], ["H", 0.1667, 0.1667, 0.3473], ["H", 0.3333, 0.5, 0.3473], ["H", 0.5, 0.8333, 0.3473], ["H", 0.6667, 0.6667, 0.3473], ["H", 0.6667, 0.1667, 0.3473], ["H", 0.8333, 0.5, 0.3473], ["H", 0.0, 0.8333, 0.3473], ["H", 1.0, 0.3333, 0.3473], ["Ga", 0.0023, 0.5014, 0.9988], ["Ga", 0.1661, 0.8325, 0.9999], ["Ga", 0.0064, 0.0019, 0.9996], ["Ga", 0.1657, 0.3355, 0.0004], ["Ga", 0.3357, 0.6691, 0.9994], ["Ga", 0.3333, 0.1664, 0.0009], ["Ga", 0.5024, 0.5005, 0.0018], ["Ga", 0.6669, 0.8313, 0.001], ["Ga", 0.4979, 0.9991, 0.001], ["Ga", 0.6673, 0.3345, 0.0012], ["Ga", 0.8351, 0.6647, 0.0], ["Ga", 0.8291, 0.1594, 0.9993], ["N", 0.1687, 0.6669, 0.0136], ["N", 0.3305, 0.9987, 0.0145], ["N", 0.1679, 0.1702, 0.0137], ["N", 0.3344, 0.5019, 0.0137], ["N", 0.5012, 0.8337, 0.014], ["N", 0.4988, 0.3321, 0.0145], ["N", 0.6702, 0.6664, 0.0149], ["N", 0.8368, 0.9975, 0.0136], ["N", 0.666, 0.1661, 0.0136], ["N", 0.8364, 0.4993, 0.0139], ["N", 0.0007, 0.833, 0.014], ["N", 0.9945, 0.3304, 0.0128], ["Ga", 0.167, 0.6667, 0.0561], ["Ga", 0.3326, 0.9995, 0.0566], ["Ga", 0.1667, 0.1671, 0.0563], ["Ga", 0.3335, 0.5006, 0.0563], ["Ga", 0.4999, 0.833, 0.0564], ["Ga", 0.4997, 0.333, 0.0567], ["Ga", 0.6677, 0.6668, 0.0567], ["Ga", 0.8342, 0.9997, 0.0561], ["Ga", 0.6669, 0.1666, 0.0562], ["Ga", 0.8344, 0.5004, 0.0563], ["Ga", 0.0002, 0.8333, 0.0562], ["Ga", 0.9987, 0.3331, 0.0558], ["N", 0.0, 0.5, 0.0702], ["N", 0.1667, 0.8333, 0.0702], ["N", 0.0, 0.0, 0.0702], ["N", 0.1667, 0.3333, 0.0702], ["N", 0.3333, 0.6667, 0.0702], ["N", 0.3333, 0.1667, 0.0702], ["N", 0.5, 0.5, 0.0702], ["N", 0.6667, 0.8333, 0.0702], ["N", 0.5, 0.0, 0.0702], ["N", 0.6667, 0.3333, 0.0702], ["N", 0.8333, 0.6667, 0.0702], ["N", 0.8333, 0.1667, 0.0702], ["Ga", 0.0, 0.5, 0.1127], ["Ga", 0.1667, 0.8333, 0.1127], ["Ga", 0.0, 0.0, 0.1127], ["Ga", 0.1667, 0.3333, 0.1127], ["Ga", 0.3333, 0.6667, 0.1127], ["Ga", 0.3333, 0.1667, 0.1127], ["Ga", 0.5, 0.5, 0.1127], ["Ga", 0.6667, 0.8333, 0.1127], ["Ga", 0.5, 0.0, 0.1127], ["Ga", 0.6667, 0.3333, 0.1127], ["Ga", 0.8333, 0.6667, 0.1127], ["Ga", 0.8333, 0.1667, 0.1127], ["N", 0.1667, 0.6667, 0.1266], ["N", 0.3333, 1.0, 0.1266], ["N", 0.1667, 0.1667, 0.1266], ["N", 0.3333, 0.5, 0.1266], ["N", 0.5, 0.8333, 0.1266], ["N", 0.5, 0.3333, 0.1266], ["N", 0.6667, 0.6667, 0.1266], ["N", 0.8333, 1.0, 0.1266], ["N", 0.6667, 0.1667, 0.1266], ["N", 0.8333, 0.5, 0.1266], ["N", 0.0, 0.8333, 0.1266], ["N", 1.0, 0.3333, 0.1266], ["Ga", 0.1667, 0.6667, 0.169], ["Ga", 0.3333, 1.0, 0.169], ["Ga", 0.1667, 0.1667, 0.169], ["Ga", 0.3333, 0.5, 0.169], ["Ga", 0.5, 0.8333, 0.169], ["Ga", 0.5, 0.3333, 0.169], ["Ga", 0.6667, 0.6667, 0.169], ["Ga", 0.8333, 1.0, 0.169], ["Ga", 0.6667, 0.1667, 0.169], ["Ga", 0.8333, 0.5, 0.169], ["Ga", 0.0, 0.8333, 0.169], ["Ga", 1.0, 0.3333, 0.169], ["N", 0.0, 0.5, 0.1829], ["N", 0.1667, 0.8333, 0.1829], ["N", 0.0, 0.0, 0.1829], ["N", 0.1667, 0.3333, 0.1829], ["N", 0.3333, 0.6667, 0.1829], ["N", 0.3333, 0.1667, 0.1829], ["N", 0.5, 0.5, 0.1829], ["N", 0.6667, 0.8333, 0.1829], ["N", 0.5, 0.0, 0.1829], ["N", 0.6667, 0.3333, 0.1829], ["N", 0.8333, 0.6667, 0.1829], ["N", 0.8333, 0.1667, 0.1829], ["Ga", 0.0, 0.5, 0.2254], ["Ga", 0.1667, 0.8333, 0.2254], ["Ga", 0.0, 0.0, 0.2254], ["Ga", 0.1667, 0.3333, 0.2254], ["Ga", 0.3333, 0.6667, 0.2254], ["Ga", 0.3333, 0.1667, 0.2254], ["Ga", 0.5, 0.5, 0.2254], ["Ga", 0.6667, 0.8333, 0.2254], ["Ga", 0.5, 0.0, 0.2254], ["Ga", 0.6667, 0.3333, 0.2254], ["Ga", 0.8333, 0.6667, 0.2254], ["Ga", 0.8333, 0.1667, 0.2254], ["N", 0.1667, 0.6667, 0.2392], ["N", 0.3333, 1.0, 0.2392], ["N", 0.1667, 0.1667, 0.2392], ["N", 0.3333, 0.5, 0.2392], ["N", 0.5, 0.8333, 0.2392], ["N", 0.5, 0.3333, 0.2392], ["N", 0.6667, 0.6667, 0.2392], ["N", 0.8333, 1.0, 0.2392], ["N", 0.6667, 0.1667, 0.2392], ["N", 0.8333, 0.5, 0.2392], ["N", 0.0, 0.8333, 0.2392], ["N", 1.0, 0.3333, 0.2392], ["H", 0.3333, 1.0, 0.2614], ["H", 0.1667, 0.1667, 0.2614], ["H", 0.3333, 0.5, 0.2614], ["H", 0.5, 0.8333, 0.2614], ["H", 0.6667, 0.6667, 0.2614], ["H", 0.6667, 0.1667, 0.2614], ["H", 0.8333, 0.5, 0.2614], ["H", 0.0, 0.8333, 0.2614], ["H", 1.0, 0.3333, 0.2614], ["N", 0.1732, 0.8416, 0.6485], ["Zn", 0.847, 0.8364, 0.9473], ["Ti", 0.191, 0.0403, 0.9345], ["Ti", 0.2654, 0.8176, 0.7408], ["O", 0.791, 0.1016, 0.9609], ["O", 0.9789, 0.3322, 0.7595], ["O", 0.7951, 0.9103, 0.9128], ["O", 0.205, 0.6429, 0.756], ["Zn", 0.9894, 0.3371, 0.667], ["Ti", 0.5278, 0.6529, 0.9375], ["O", 0.3254, 0.9646, 0.8085], ["O", 0.6409, 0.1143, 0.8078], ["O", 0.8248, 0.8464, 0.6924], ["O", 0.1932, 0.6924, 0.9128], ["O", 0.8319, 0.3934, 0.8004], ["Ti", 0.0578, 0.2078, 0.8887], ["N", 0.9793, 0.033, 0.8662], ["O", 0.9854, 0.6639, 0.6892], ["Ti", 0.1541, 0.9251, 0.7979], ["O", 0.7871, 0.7559, 0.8554], ["Ti", 0.5223, 0.3922, 0.8341], ["N", 0.2019, 0.1915, 0.9091], ["Ti", 0.8503, 0.4509, 0.8392], ["O", 0.1553, 0.3661, 0.9613], ["O", 0.4717, 0.9922, 0.9616], ["O", 0.3218, 0.6731, 0.651], ["Ti", 0.1554, 0.6966, 0.6702], ["O", 0.0217, 0.0825, 0.7468], ["O", 0.6728, 0.1757, 0.9179], ["O", 0.1352, 0.3028, 0.6481], ["O", 0.184, 0.488, 0.8096], ["O", 0.8635, 0.5229, 0.7438], ["O", 0.1502, 0.0836, 0.8075], ["Ti", 0.4885, 0.6818, 0.6656], ["O", 0.7972, 0.3097, 0.8645], ["Ti", 0.4887, 0.1322, 0.8123], ["O", 0.8026, 0.3488, 0.6931], ["Ti", 0.4098, 0.359, 0.7736], ["Ti", 0.6306, 0.1749, 0.6745], ["O", 0.035, 0.5353, 0.9583], ["Ti", 0.1756, 0.5026, 0.9387], ["O", 0.6888, 0.3493, 0.6481], ["Ti", 0.0317, 0.1207, 0.8299], ["O", 0.2712, 0.8092, 0.6997], ["O", 0.7477, 0.5981, 0.7885], ["O", 0.3404, 0.6775, 0.9582], ["Ti", 0.6503, 0.6332, 0.7214], ["N", 0.2921, 0.1469, 0.6493], ["Ti", 0.4315, 0.2906, 0.7155], ["O", 0.6428, 0.8415, 0.6498], ["N", 0.1515, 0.8959, 0.7569], ["O", 0.7188, 0.2575, 0.7505], ["Ti", 0.1487, 0.5797, 0.8799], ["O", 0.7468, 0.7843, 0.7461], ["O", 0.6797, 0.0494, 0.6949], ["Ti", 0.3647, 0.8581, 0.9335], ["Ti", 0.6891, 0.4929, 0.9358], ["Ti", 0.804, 0.2044, 0.7875], ["N", 0.5363, 0.3064, 0.7932], ["Ti", 0.8321, 0.7292, 0.8189], ["O", 0.2432, 0.3855, 0.7566], ["Ti", 0.1641, 0.0453, 0.7346], ["O", 0.7518, 0.0422, 0.7612], ["O", 0.6426, 0.6243, 0.9149], ["N", 0.552, 0.4554, 0.7435], ["O", 0.4782, 0.2137, 0.8452], ["O", 0.8392, 0.4917, 0.9157], ["Ti", 0.0051, 0.6828, 0.937], ["Ti", 0.1568, 0.4767, 0.7724], ["Ti", 0.3126, 0.0172, 0.6713], ["N", 0.0638, 0.4128, 0.9027], ["O", 0.4165, 0.4151, 0.8655], ["Ti", 0.8451, 0.9487, 0.7641], ["O", 0.2991, 0.5984, 0.8611], ["Zn", 0.5077, 0.1722, 0.9378], ["O", 0.4903, 0.5453, 0.647], ["O", 0.8727, 0.1591, 0.9031], ["O", 0.4375, 0.9305, 0.7491], ["Ti", 0.8402, 0.3157, 0.9024], ["O", 0.8221, 0.1593, 0.6489], ["N", 0.1418, 0.9864, 0.6945], ["O", 0.9677, 0.1419, 0.695], ["O", 0.6966, 0.5413, 0.6939], ["O", 0.6538, 0.3486, 0.9616], ["N", 0.1321, 0.2871, 0.8513], ["Zn", 0.6132, 0.0554, 0.7342], ["O", 0.4923, 0.0411, 0.6484], ["Ti", 0.1017, 0.276, 0.7249], ["O", 0.518, 0.6584, 0.7039], ["Ti", 0.7164, 0.0269, 0.9272], ["O", 0.8579, 0.8923, 0.8009], ["Ti", 0.8858, 0.8634, 0.8859], ["O", 0.353, 0.5124, 0.9188], ["N", 0.4841, 0.1658, 0.6961], ["Ti", 0.8183, 0.5185, 0.6716], ["O", 0.3205, 0.9897, 0.9178], ["O", 0.323, 0.1506, 0.9606], ["N", 0.3413, 0.1922, 0.7478], ["O", 0.5208, 0.8702, 0.9177], ["O", 0.5264, 0.5214, 0.962], ["Ti", 0.817, 0.0071, 0.6754], ["Ti", 0.882, 0.3844, 0.7301], ["O", 0.0035, 0.8229, 0.91], ["Ti", 0.3758, 0.3644, 0.904], ["N", 0.4134, 0.4451, 0.8101], ["Ti", 0.1478, 0.1598, 0.6694], ["O", 0.0079, 0.5128, 0.6491], ["O", 0.849, 0.671, 0.6465], ["O", 0.0165, 0.5739, 0.8547], ["O", 0.0289, 0.9959, 0.9592], ["N", 0.9723, 0.9899, 0.6497], ["O", 0.9183, 0.1693, 0.8083], ["O", 0.6587, 0.8101, 0.9609], ["N", 0.2446, 0.2692, 0.7047], ["O", 0.7201, 0.5071, 0.8402], ["Ti", 0.9687, 0.8428, 0.6735], ["O", 0.0104, 0.7721, 0.8172], ["Ti", 0.2878, 0.4553, 0.8384], ["Ti", 0.7124, 0.4404, 0.7716], ["O", 0.1535, 0.8233, 0.9589], ["O", 0.5188, 0.3413, 0.9155], ["O", 0.0563, 0.4029, 0.7081], ["N", 0.8456, 0.659, 0.9582]]}, "structure_after_r2scan": {"lattice_angstrom": [[9.567, 5.524, 0.0], [-9.567, 5.524, 0.0], [0.0, 0.0, 46.098]], "sites_fractional": [["Ga", 0.9999, 0.5018, 0.6085], ["Ga", 0.1671, 0.8365, 0.6081], ["Ga", 0.9979, 0.0, 0.6087], ["Ga", 0.1636, 0.3306, 0.6084], ["Ga", 0.3292, 0.6664, 0.6092], ["Ga", 0.3304, 0.1673, 0.6085], ["Ga", 0.4989, 0.5034, 0.6083], ["Ga", 0.6662, 0.8359, 0.609], ["Ga", 0.4988, 0.0038, 0.6087], ["Ga", 0.6683, 0.3354, 0.6084], ["Ga", 0.8349, 0.6691, 0.607], ["Ga", 0.8318, 0.1661, 0.609], ["N", 0.1661, 0.6677, 0.5946], ["N", 0.3338, 0.0027, 0.594], ["N", 0.1642, 0.1662, 0.5939], ["N", 0.3296, 0.5, 0.5951], ["N", 0.4974, 0.8343, 0.5958], ["N", 0.5, 0.3361, 0.5958], ["N", 0.6671, 0.6698, 0.5948], ["N", 0.8309, 0.0001, 0.5946], ["N", 0.6665, 0.1679, 0.5947], ["N", 0.8342, 0.5014, 0.5942], ["N", 0.0009, 0.8358, 0.594], ["N", 0.998, 0.3341, 0.5951], ["Ga", 0.1667, 0.6668, 0.5524], ["Ga", 0.3335, 0.0004, 0.5522], ["Ga", 0.1662, 0.1664, 0.5522], ["Ga", 0.3323, 0.4999, 0.5526], ["Ga", 0.4996, 0.8336, 0.5529], ["Ga", 0.4999, 0.3335, 0.5528], ["Ga", 0.667, 0.6675, 0.5524], ["Ga", 0.8331, 0.0001, 0.5524], ["Ga", 0.6668, 0.1667, 0.5525], ["Ga", 0.8337, 0.5001, 0.5522], ["Ga", 0.0006, 0.8342, 0.5521], ["Ga", 0.9996, 0.3333, 0.5526], ["N", 0.0, 0.5, 0.5384], ["N", 0.1667, 0.8333, 0.5384], ["N", 0.0, 0.0, 0.5384], ["N", 0.1667, 0.3333, 0.5384], ["N", 0.3333, 0.6667, 0.5384], ["N", 0.3333, 0.1667, 0.5384], ["N", 0.5, 0.5, 0.5384], ["N", 0.6667, 0.8333, 0.5384], ["N", 0.5, 0.0, 0.5384], ["N", 0.6667, 0.3333, 0.5384], ["N", 0.8333, 0.6667, 0.5384], ["N", 0.8333, 0.1667, 0.5384], ["Ga", 0.0, 0.5, 0.496], ["Ga", 0.1667, 0.8333, 0.496], ["Ga", 0.0, 0.0, 0.496], ["Ga", 0.1667, 0.3333, 0.496], ["Ga", 0.3333, 0.6667, 0.496], ["Ga", 0.3333, 0.1667, 0.496], ["Ga", 0.5, 0.5, 0.496], ["Ga", 0.6667, 0.8333, 0.496], ["Ga", 0.5, 0.0, 0.496], ["Ga", 0.6667, 0.3333, 0.496], ["Ga", 0.8333, 0.6667, 0.496], ["Ga", 0.8333, 0.1667, 0.496], ["N", 0.1667, 0.6667, 0.4821], ["N", 0.3333, 1.0, 0.4821], ["N", 0.1667, 0.1667, 0.4821], ["N", 0.3333, 0.5, 0.4821], ["N", 0.5, 0.8333, 0.4821], ["N", 0.5, 0.3333, 0.4821], ["N", 0.6667, 0.6667, 0.4821], ["N", 0.8333, 1.0, 0.4821], ["N", 0.6667, 0.1667, 0.4821], ["N", 0.8333, 0.5, 0.4821], ["N", 0.0, 0.8333, 0.4821], ["N", 1.0, 0.3333, 0.4821], ["Ga", 0.1667, 0.6667, 0.4396], ["Ga", 0.3333, 1.0, 0.4396], ["Ga", 0.1667, 0.1667, 0.4396], ["Ga", 0.3333, 0.5, 0.4396], ["Ga", 0.5, 0.8333, 0.4396], ["Ga", 0.5, 0.3333, 0.4396], ["Ga", 0.6667, 0.6667, 0.4396], ["Ga", 0.8333, 1.0, 0.4396], ["Ga", 0.6667, 0.1667, 0.4396], ["Ga", 0.8333, 0.5, 0.4396], ["Ga", 0.0, 0.8333, 0.4396], ["Ga", 1.0, 0.3333, 0.4396], ["N", 0.0, 0.5, 0.4257], ["N", 0.1667, 0.8333, 0.4257], ["N", 0.0, 0.0, 0.4257], ["N", 0.1667, 0.3333, 0.4257], ["N", 0.3333, 0.6667, 0.4257], ["N", 0.3333, 0.1667, 0.4257], ["N", 0.5, 0.5, 0.4257], ["N", 0.6667, 0.8333, 0.4257], ["N", 0.5, 0.0, 0.4257], ["N", 0.6667, 0.3333, 0.4257], ["N", 0.8333, 0.6667, 0.4257], ["N", 0.8333, 0.1667, 0.4257], ["Ga", 0.0, 0.5, 0.3833], ["Ga", 0.1667, 0.8333, 0.3833], ["Ga", 0.0, 0.0, 0.3833], ["Ga", 0.1667, 0.3333, 0.3833], ["Ga", 0.3333, 0.6667, 0.3833], ["Ga", 0.3333, 0.1667, 0.3833], ["Ga", 0.5, 0.5, 0.3833], ["Ga", 0.6667, 0.8333, 0.3833], ["Ga", 0.5, 0.0, 0.3833], ["Ga", 0.6667, 0.3333, 0.3833], ["Ga", 0.8333, 0.6667, 0.3833], ["Ga", 0.8333, 0.1667, 0.3833], ["N", 0.1667, 0.6667, 0.3694], ["N", 0.3333, 1.0, 0.3694], ["N", 0.1667, 0.1667, 0.3694], ["N", 0.3333, 0.5, 0.3694], ["N", 0.5, 0.8333, 0.3694], ["N", 0.5, 0.3333, 0.3694], ["N", 0.6667, 0.6667, 0.3694], ["N", 0.8333, 1.0, 0.3694], ["N", 0.6667, 0.1667, 0.3694], ["N", 0.8333, 0.5, 0.3694], ["N", 0.0, 0.8333, 0.3694], ["N", 1.0, 0.3333, 0.3694], ["H", 0.3333, 1.0, 0.3473], ["H", 0.1667, 0.1667, 0.3473], ["H", 0.3333, 0.5, 0.3473], ["H", 0.5, 0.8333, 0.3473], ["H", 0.6667, 0.6667, 0.3473], ["H", 0.6667, 0.1667, 0.3473], ["H", 0.8333, 0.5, 0.3473], ["H", 0.0, 0.8333, 0.3473], ["H", 1.0, 0.3333, 0.3473], ["Ga", 0.0038, 0.5008, 0.9986], ["Ga", 0.1667, 0.8316, 0.9998], ["Ga", 0.0074, 0.0013, 0.9993], ["Ga", 0.1667, 0.3352, 0.0005], ["Ga", 0.337, 0.6692, 0.9993], ["Ga", 0.3343, 0.1658, 0.001], ["Ga", 0.5031, 0.4997, 0.002], ["Ga", 0.668, 0.8305, 0.0008], ["Ga", 0.4985, 0.9986, 0.001], ["Ga", 0.6684, 0.3339, 0.0012], ["Ga", 0.836, 0.6636, 0.9999], ["Ga", 0.8295, 0.1581, 0.9991], ["N", 0.1698, 0.6664, 0.0137], ["N", 0.3311, 0.9979, 0.0146], ["N", 0.1687, 0.1697, 0.0136], ["N", 0.3355, 0.5019, 0.0139], ["N", 0.5027, 0.8335, 0.014], ["N", 0.4999, 0.3315, 0.0147], ["N", 0.6712, 0.6656, 0.0149], ["N", 0.8379, 0.9967, 0.0136], ["N", 0.6668, 0.1652, 0.0136], ["N", 0.8379, 0.4988, 0.014], ["N", 0.0016, 0.8325, 0.0139], ["N", 0.9951, 0.3296, 0.0128], ["Ga", 0.1671, 0.6668, 0.056], ["Ga", 0.3326, 0.9993, 0.0565], ["Ga", 0.1666, 0.1669, 0.0562], ["Ga", 0.3336, 0.5007, 0.0562], ["Ga", 0.5001, 0.833, 0.0563], ["Ga", 0.4998, 0.3329, 0.0567], ["Ga", 0.668, 0.6669, 0.0566], ["Ga", 0.8343, 0.9996, 0.056], ["Ga", 0.6669, 0.1665, 0.0561], ["Ga", 0.8346, 0.5004, 0.0562], ["Ga", 0.0001, 0.8332, 0.0561], ["Ga", 0.9986, 0.333, 0.0557], ["N", 0.0, 0.5, 0.0702], ["N", 0.1667, 0.8333, 0.0702], ["N", 0.0, 0.0, 0.0702], ["N", 0.1667, 0.3333, 0.0702], ["N", 0.3333, 0.6667, 0.0702], ["N", 0.3333, 0.1667, 0.0702], ["N", 0.5, 0.5, 0.0702], ["N", 0.6667, 0.8333, 0.0702], ["N", 0.5, 0.0, 0.0702], ["N", 0.6667, 0.3333, 0.0702], ["N", 0.8333, 0.6667, 0.0702], ["N", 0.8333, 0.1667, 0.0702], ["Ga", 0.0, 0.5, 0.1127], ["Ga", 0.1667, 0.8333, 0.1127], ["Ga", 0.0, 0.0, 0.1127], ["Ga", 0.1667, 0.3333, 0.1127], ["Ga", 0.3333, 0.6667, 0.1127], ["Ga", 0.3333, 0.1667, 0.1127], ["Ga", 0.5, 0.5, 0.1127], ["Ga", 0.6667, 0.8333, 0.1127], ["Ga", 0.5, 0.0, 0.1127], ["Ga", 0.6667, 0.3333, 0.1127], ["Ga", 0.8333, 0.6667, 0.1127], ["Ga", 0.8333, 0.1667, 0.1127], ["N", 0.1667, 0.6667, 0.1266], ["N", 0.3333, 1.0, 0.1266], ["N", 0.1667, 0.1667, 0.1266], ["N", 0.3333, 0.5, 0.1266], ["N", 0.5, 0.8333, 0.1266], ["N", 0.5, 0.3333, 0.1266], ["N", 0.6667, 0.6667, 0.1266], ["N", 0.8333, 1.0, 0.1266], ["N", 0.6667, 0.1667, 0.1266], ["N", 0.8333, 0.5, 0.1266], ["N", 0.0, 0.8333, 0.1266], ["N", 1.0, 0.3333, 0.1266], ["Ga", 0.1667, 0.6667, 0.169], ["Ga", 0.3333, 1.0, 0.169], ["Ga", 0.1667, 0.1667, 0.169], ["Ga", 0.3333, 0.5, 0.169], ["Ga", 0.5, 0.8333, 0.169], ["Ga", 0.5, 0.3333, 0.169], ["Ga", 0.6667, 0.6667, 0.169], ["Ga", 0.8333, 1.0, 0.169], ["Ga", 0.6667, 0.1667, 0.169], ["Ga", 0.8333, 0.5, 0.169], ["Ga", 0.0, 0.8333, 0.169], ["Ga", 1.0, 0.3333, 0.169], ["N", 0.0, 0.5, 0.1829], ["N", 0.1667, 0.8333, 0.1829], ["N", 0.0, 0.0, 0.1829], ["N", 0.1667, 0.3333, 0.1829], ["N", 0.3333, 0.6667, 0.1829], ["N", 0.3333, 0.1667, 0.1829], ["N", 0.5, 0.5, 0.1829], ["N", 0.6667, 0.8333, 0.1829], ["N", 0.5, 0.0, 0.1829], ["N", 0.6667, 0.3333, 0.1829], ["N", 0.8333, 0.6667, 0.1829], ["N", 0.8333, 0.1667, 0.1829], ["Ga", 0.0, 0.5, 0.2254], ["Ga", 0.1667, 0.8333, 0.2254], ["Ga", 0.0, 0.0, 0.2254], ["Ga", 0.1667, 0.3333, 0.2254], ["Ga", 0.3333, 0.6667, 0.2254], ["Ga", 0.3333, 0.1667, 0.2254], ["Ga", 0.5, 0.5, 0.2254], ["Ga", 0.6667, 0.8333, 0.2254], ["Ga", 0.5, 0.0, 0.2254], ["Ga", 0.6667, 0.3333, 0.2254], ["Ga", 0.8333, 0.6667, 0.2254], ["Ga", 0.8333, 0.1667, 0.2254], ["N", 0.1667, 0.6667, 0.2392], ["N", 0.3333, 1.0, 0.2392], ["N", 0.1667, 0.1667, 0.2392], ["N", 0.3333, 0.5, 0.2392], ["N", 0.5, 0.8333, 0.2392], ["N", 0.5, 0.3333, 0.2392], ["N", 0.6667, 0.6667, 0.2392], ["N", 0.8333, 1.0, 0.2392], ["N", 0.6667, 0.1667, 0.2392], ["N", 0.8333, 0.5, 0.2392], ["N", 0.0, 0.8333, 0.2392], ["N", 1.0, 0.3333, 0.2392], ["H", 0.3333, 1.0, 0.2614], ["H", 0.1667, 0.1667, 0.2614], ["H", 0.3333, 0.5, 0.2614], ["H", 0.5, 0.8333, 0.2614], ["H", 0.6667, 0.6667, 0.2614], ["H", 0.6667, 0.1667, 0.2614], ["H", 0.8333, 0.5, 0.2614], ["H", 0.0, 0.8333, 0.2614], ["H", 1.0, 0.3333, 0.2614], ["N", 0.1797, 0.84, 0.6491], ["Zn", 0.8496, 0.8342, 0.9467], ["Ti", 0.1959, 0.0419, 0.9346], ["Ti", 0.2738, 0.8065, 0.7413], ["O", 0.7924, 0.0972, 0.961], ["O", 0.9864, 0.3248, 0.7603], ["O", 0.7967, 0.9053, 0.9123], ["O", 0.216, 0.6343, 0.7573], ["Zn", 0.9946, 0.3332, 0.6673], ["Ti", 0.5311, 0.6459, 0.9378], ["O", 0.3366, 0.9596, 0.8093], ["O", 0.654, 0.1103, 0.8093], ["O", 0.8384, 0.8466, 0.6927], ["O", 0.2012, 0.6901, 0.9128], ["O", 0.8407, 0.3864, 0.8007], ["Ti", 0.0667, 0.2074, 0.889], ["N", 0.9863, 0.0323, 0.8669], ["O", 0.9915, 0.6625, 0.6893], ["Ti", 0.1651, 0.9185, 0.7987], ["O", 0.7936, 0.7524, 0.8549], ["Ti", 0.5322, 0.3861, 0.8346], ["N", 0.2114, 0.1944, 0.9096], ["Ti", 0.8595, 0.4463, 0.8394], ["O", 0.1593, 0.3659, 0.9616], ["O", 0.4719, 0.9905, 0.9618], ["O", 0.3277, 0.6706, 0.6509], ["Ti", 0.161, 0.6921, 0.6702], ["O", 0.0321, 0.0725, 0.7471], ["O", 0.6801, 0.176, 0.9179], ["O", 0.1398, 0.299, 0.6481], ["O", 0.1877, 0.479, 0.8106], ["O", 0.8725, 0.5122, 0.7446], ["O", 0.1617, 0.0775, 0.808], ["Ti", 0.4947, 0.6792, 0.6656], ["O", 0.8027, 0.3034, 0.8642], ["Ti", 0.5005, 0.1272, 0.8137], ["O", 0.8095, 0.3441, 0.6931], ["Ti", 0.4182, 0.3469, 0.7738], ["Ti", 0.6418, 0.1706, 0.6744], ["O", 0.0387, 0.5333, 0.9584], ["Ti", 0.1795, 0.5019, 0.9389], ["O", 0.6968, 0.347, 0.648], ["Ti", 0.0446, 0.1172, 0.8302], ["O", 0.2731, 0.7918, 0.7008], ["O", 0.7586, 0.5906, 0.7889], ["O", 0.3441, 0.6777, 0.9584], ["Ti", 0.6514, 0.6224, 0.7218], ["N", 0.3015, 0.1491, 0.6491], ["Ti", 0.4373, 0.2848, 0.7152], ["O", 0.6503, 0.8376, 0.65], ["N", 0.1602, 0.8861, 0.7575], ["O", 0.727, 0.246, 0.751], ["Ti", 0.1586, 0.5782, 0.8797], ["O", 0.7552, 0.7721, 0.7462], ["O", 0.6894, 0.0454, 0.695], ["Ti", 0.3681, 0.8566, 0.9331], ["Ti", 0.6947, 0.4873, 0.9354], ["Ti", 0.8126, 0.1937, 0.7878], ["N", 0.5459, 0.2978, 0.7939], ["Ti", 0.8413, 0.7244, 0.8185], ["O", 0.2487, 0.374, 0.7572], ["Ti", 0.1724, 0.0328, 0.735], ["O", 0.7615, 0.0324, 0.7618], ["O", 0.6447, 0.616, 0.9151], ["N", 0.5532, 0.4466, 0.7437], ["O", 0.4909, 0.2098, 0.8466], ["O", 0.8449, 0.4895, 0.9157], ["Ti", 0.0073, 0.6818, 0.9369], ["Ti", 0.1646, 0.4664, 0.7731], ["Ti", 0.3265, 0.0225, 0.6704], ["N", 0.0713, 0.4122, 0.9027], ["O", 0.429, 0.4152, 0.8657], ["Ti", 0.8553, 0.9387, 0.7634], ["O", 0.31, 0.5945, 0.8617], ["Zn", 0.5121, 0.1683, 0.9375], ["O", 0.4963, 0.5422, 0.6472], ["O", 0.8808, 0.159, 0.9037], ["O", 0.446, 0.9226, 0.7491], ["Ti", 0.8487, 0.314, 0.902], ["O", 0.828, 0.1579, 0.6492], ["N", 0.1544, 0.986, 0.6944], ["O", 0.9784, 0.135, 0.6955], ["O", 0.7012, 0.5337, 0.6945], ["O", 0.6596, 0.3456, 0.9617], ["N", 0.1432, 0.2826, 0.8519], ["Zn", 0.6227, 0.0442, 0.7342], ["O", 0.4978, 0.0375, 0.6485], ["Ti", 0.1117, 0.2691, 0.725], ["O", 0.5233, 0.6532, 0.7038], ["Ti", 0.7213, 0.0275, 0.9266], ["O", 0.8697, 0.8871, 0.8003], ["Ti", 0.8893, 0.8603, 0.8854], ["O", 0.3571, 0.5108, 0.9191], ["N", 0.4938, 0.1616, 0.6959], ["Ti", 0.8245, 0.5149, 0.6716], ["O", 0.3226, 0.9887, 0.9182], ["O", 0.3263, 0.1494, 0.9609], ["N", 0.3498, 0.1827, 0.7474], ["O", 0.5257, 0.8763, 0.9172], ["O", 0.5264, 0.5149, 0.9624], ["Ti", 0.8281, 0.9997, 0.6754], ["Ti", 0.8881, 0.3728, 0.7302], ["O", 0.0052, 0.8187, 0.9099], ["Ti", 0.3856, 0.3662, 0.904], ["N", 0.4197, 0.4345, 0.8105], ["Ti", 0.1558, 0.1594, 0.6693], ["O", 0.0134, 0.5102, 0.6494], ["O", 0.8548, 0.6677, 0.6467], ["O", 0.0256, 0.5714, 0.8549], ["O", 0.0317, 0.9941, 0.959], ["N", 0.9801, 0.9876, 0.6497], ["O", 0.93, 0.163, 0.8089], ["O", 0.6598, 0.8037, 0.961], ["N", 0.2559, 0.2721, 0.7038], ["O", 0.7296, 0.5022, 0.841], ["Ti", 0.9816, 0.841, 0.6736], ["O", 0.0195, 0.7673, 0.8181], ["Ti", 0.2977, 0.4519, 0.8383], ["Ti", 0.7271, 0.4321, 0.7729], ["O", 0.1543, 0.8198, 0.9591], ["O", 0.5238, 0.3362, 0.9161], ["O", 0.0617, 0.3937, 0.7087], ["N", 0.8484, 0.6563, 0.9582]]}, "definitions": "The barrier for holes is the channel's valence edge less the insulator's, and that for electrons is the insulator's conduction edge less the channel's. By our own rule, the glass's valence edge passes over one filled level for every 20 anions, which in oxides usually puts it 0.2 to 0.7 eV under the highest, and with nitrogen can put it further. Its conduction edge passes over up to as many empty levels that are spread over fewer than ten atoms.", "run_times": ["r²SCAN and HSE06 on the channel's crystal (4 atoms): 11 s on 16 vCPUs (Intel Xeon).", "melt, quench and vibrations of the glass with PET-MAD, 6 runs (109 atoms): 2,944 to 3,206 s each on 4 vCPUs (AMD EPYC).", "r²SCAN relaxation of the glass in the DFT code, 6 runs (109 atoms): 180 to 364 s each on 16 vCPUs (AMD EPYC).", "levels of the glass in the DFT code, once with HSE06 and twice with dielectric-dependent PBE0, 6 runs (109 atoms): 330 to 1,039 s each on 16 vCPUs (AMD EPYC, Intel Xeon).", "melt and quench of the insulator on the channel with PET-MAD, 10 runs (291 atoms): 1,472 to 1,752 s each on 16 vCPUs (AMD EPYC).", "r²SCAN relaxation of the stack in the DFT code, 10 runs (381 atoms): 394 to 645 s each on 16 vCPUs (AMD EPYC, Intel Xeon)."]}